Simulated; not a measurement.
{"fragment": "H", "formula": "H", "covered_by": "H*, 8 in the cell, or 7.8 a nm²", "face": "IrAl(110)", "about": "Part of a network of reactions for the thermal atomic layer deposition of IrAl on itself. The slab was cut from the crystal at rev-vdW-DF2's lattice (a = 3.006 Å), and is 6.5 Å thick, with its lowest 50% of atoms held and Al and Ir outermost. In rev-vdW-DF2 it had the lowest surface energy, by only 1 to 3%, of 8 endings of 5 low-index faces that aren't polar, each in its smallest cell, at chemical potentials midway between those of the film's equilibria with its two neighbouring solids. In rev-vdW-DF2's tests of this slab with Cl, CO and an adatom, a finer k-mesh than the energies' moved an energy of adsorption by up to 0.04 eV (2.2%), a wider cell (where the site was the same) by 0.02 eV (1.0%), and more held layers by 0.08 eV (4.1%), where the percentages are of those energies' mean size.", "method": "Plane-wave PAW DFT in our DFT code. rev-vdW-DF2 made the structures and vibrations, from starts that learned potentials proposed, and r²SCAN+rVV10, optB88-vdW and RPBE are single points on those structures. optB88-vdW is close kin to rev-vdW-DF2, so their agreement shows little. RPBE has no dispersion, so it binds large fragments too weakly, to the slab and to each other. A star marks what is adsorbed. Energies are electronic, with no zero-point energy unless they say so. PET-MAD ran with D3 dispersion. The slab is Al32Ir32, with its lowest 32 atoms held, in a cell of 1.02 nm² by 20 Å, with a dipole correction. Its k-mesh is 2×2 shifted for structures and 3×3 for energies, which are extrapolated from a Gaussian smearing of 0.2 eV. Each energy had a search for lower electronic states. rev-vdW-DF2's also tested for a magnet, and the other methods have spin only where it found one. In a bond or a structure the slab's atoms are marked (s) and the layer's (l), and z is from the slab's highest atom under the layer alone. Atoms count as bonded within 1.22 times the sum of their covalent radii plus 0.1 Å, and hollows of different stacking aren't told apart. Wavenumbers are with the slab held still, so by the reduced mass the stretch of a bond to one of its atoms is too low, by up to about half where that atom is much the lighter. The layer is held still too, so the stretch of a heavy atom's bond to one of its light atoms can be several times too low. The layer's copies are spectators, and whatever the equation names is added to them. Every structure has that same count, which stay whole on the slab but are arranged anew, and its energy is taken against the layer alone, as its own search arranged it, which needn't be the lowest way. What is added can squeeze the spectators into the rest of a small cell, which can cost more than on a wide face at this coverage. Only a metal atom that is added, bare or in a complex, may bond to spectators, and not if one of its ligands is their like. Any other bond to one counts as another species, and so as another step. Whether such a layer would form, or last at a process's temperature, isn't tested here.", "the_layer_alone_in_rev-vdW-DF2": {"copies_by_their_bonds": {"H to 1 Ir": 8}}, "known_errors": ["Against 9 binding energies of H, O and small molecules on Ru, Rh and Ir, derived from measurements, the mean absolute error was 0.33 eV (29% of the mean size) in rev-vdW-DF2, 0.49 (43%) in r²SCAN+rVV10, 0.33 (29%) in optB88-vdW and 0.29 (25%) in RPBE. In rev-vdW-DF2, all of them were too strong. RPBE's error is mostly that of NH₃ and two alkanes, which it binds too weakly or not at all. In rev-vdW-DF2, 7 differences between them of over 0.2 eV (0.61 on average) were 25% off, and 100% had the right sign. So rev-vdW-DF2 missed our pass mark (0.2 eV and 25%, with differences under 50% off and 85% right in sign). Trends between faces are barely tested. No measured case had a halogen, a precursor or a large ligand, or was on Mo or a compound.", "That check is of clean faces. Among spectators only two values were checked, water's binding among O on Ru and CO's barrier to burning among O on Rh (with 0.44 of a layer, against the measured 0.5), and the mean absolute error was 0.18 eV (20% of the mean size) in rev-vdW-DF2, 0.33 (37%) in r²SCAN+rVV10, 0.18 (21%) in optB88-vdW and 0.27 (30%) in RPBE. These are too few for a pass.", "A lower arrangement may exist. A fragment that is no step's reactant has seldom had such a start.", "Of 161 random states and tops on covered faces, a search twice as long from another seed found one lower by over 0.1 eV for 29 (18%), by 1.12 eV at most, and only a higher one for 25. It found one for 1 of the 2 that had none.", "In 14 random cases with no spin in the narrower cells, VASP's r²SCAN+rVV10 gave the saddles' heights over their two ends within 0.008 eV of this program's on average (1.0% of their mean size), and 0.04 eV at worst."], "search": "The learned potential PET-MAD relaxed 72 starts, and then 32 changes to the lowest. Another learned potential relaxed the lowest again. DFT relaxed 5 of the proposed structures.", "reaction": "0.5 H2(g) → H*", "its_energy_eV": {"covered": {"rev-vdW-DF2": -0.51, "r²SCAN+rVV10": -0.7, "optB88-vdW": -0.44, "RPBE": -0.41, "range": "0.29 eV, 56% of their mean size (0.26 eV without RPBE)", "signs": "agree"}, "clean": {"rev-vdW-DF2": -0.62, "r²SCAN+rVV10": -0.73, "optB88-vdW": -0.57, "RPBE": -0.52}}, "rise_from_the_clean_face_eV": {"rev-vdW-DF2": 0.11, "r²SCAN+rVV10": 0.03, "optB88-vdW": 0.13, "RPBE": 0.1, "range": "0.10 eV, of values near zero (0.10 eV without RPBE)", "signs": "too near zero to tell"}, "in_rev-vdW-DF2": {"bonded": "H to 1 Ir", "bonded_on_the_clean_face": "H to 1 Ir", "bonds_to_the_slab_Å": {"H1–Ir(s)": [1.63]}, "bader_charge_e": -0.2, "work_function_eV": {"the_layer_alone": 5.13, "with_it": 5.04}, "wavenumbers_cm-1": "507 633 1965", "to_the_nearest_spectators_Å": ["H1–H(l) 2.00", "H1–H(l) 3.39", "H1–H(l) 3.39"], "structure_Å": "H1 0.00 0.00 1.15; Ir(s) 0.80 -0.56 -0.15; H(l) 1.63 -1.15 1.12; H(l) 2.97 1.63 1.32; H(l) -0.55 -3.34 1.32"}, "run_times": ["a search for a fragment's layers with the learned potential PET-MAD (88 atoms): 1,201 s on 16 vCPUs (AMD EPYC).", "anneals by molecular dynamics, and relaxations with a learned potential, and not DFT (72 atoms): 84 s on one shared H100.", "relaxations with a learned potential, and not DFT, 2 runs (72 to 73 atoms): 2 s each on one shared H100.", "rev-vdW-DF2 relaxation of a slab in our DFT code, 9 runs (72 to 73 atoms): 31 to 88 s each on 16 vCPUs (AMD EPYC, Intel Xeon).", "rev-vdW-DF2 single point on a slab in our DFT code, with a search for lower electronic states, 4 runs (72 to 73 atoms): 12 to 261 s each on 16 vCPUs (AMD EPYC).", "a search for a fragment's poses with the learned potential PET-MAD (65 atoms): 64 s on 16 vCPUs (Intel Xeon).", "a search for a fragment's poses among spectators with the learned potential PET-MAD (73 atoms): 139 s on 16 vCPUs (Intel Xeon).", "r²SCAN+rVV10 single point on a slab in our DFT code, with a search for lower electronic states, 2 runs (72 to 73 atoms): 86 to 133 s each on 16 vCPUs (Intel Xeon).", "optB88-vdW single point on a slab in our DFT code, with a search for lower electronic states, 2 runs (72 to 73 atoms): 22 to 30 s each on 16 vCPUs (AMD EPYC).", "RPBE single point on a slab in our DFT code, with a search for lower electronic states, 2 runs (72 to 73 atoms): 16 to 28 s each on 16 vCPUs (AMD EPYC, Intel Xeon).", "rev-vdW-DF2 force constants of an adsorbate by finite differences in our DFT code (73 atoms): 39 s on 16 vCPUs (AMD EPYC)."]}